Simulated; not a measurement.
{"formula": "AgRhF5", "space_group": "C2/c", "property": "magnetic ground state among collinear orders", "method": {"name": "r²SCAN", "program": "dft", "known_error": "On insulators without a U in our tests, it told rightly whether a magnet has a net moment or is an antiferromagnet in 124 of 135, missed measured ordered moments by 0.4 μB on average, and gave an order to 9 of 22 that really have none. Its competing phases and elements may have used one too. Put on one zero, their energies agreed within 0.13 meV per atom in nine of ten, but about one magnetic run in fifty ended in another state."}, "notes": ["The moments are spins alone, and a site's is that within a sphere whose radius is about 0.4 of its atom's shortest bond. That holds only a third to three quarters of a 4d or 5d ion's spin.", "A label such as F2 counts that element's sites, in the structure's order."], "caution": "Some of these results are doubtful; see the notes after them.", "structure": {"cell": {"a": 8.674, "b": 6.708, "c": 7.483, "beta": 112.02}, "sites": [["Ag", "4e", 0, 0.4733, 0.25], ["Rh", "4a", 0, 0, 0], ["F", "4e", 0, 0.0986, 0.25], ["F", "8f", 0.0654, 0.2689, 0.979], ["F", "8f", 0.2249, 0.0834, 0.6255]], "relaxed_in": "r²SCAN", "starting_structure": "a calculated one from the Alexandria database"}, "values": {"magnetic_order": "ferromagnetic", "kind_of_order_is_decided_in_this_method": false, "net_moment_μB_per_formula_unit": 1.0, "magnetisation_T": 0.12, "site_moments_μB": {"Ag": 0.13, "Rh": 0.47, "F2": 0.06, "F3": 0.08}, "list_of_orders": [{"order": "parallel spins", "energy_meV_per_magnetic_atom": 0}, {"order": "spins opposed in none of the Rh–Rh pairs at 3.74 Å and all at 5.48 Å", "energy_meV_per_magnetic_atom": 0.5}, {"order": "spins opposed in half of the Rh–Rh pairs at 3.74 Å and none at 5.48 Å", "energy_meV_per_magnetic_atom": 1.4}, {"order": "spins opposed in half of the Rh–Rh pairs at 3.74 Å and all at 5.48 Å", "energy_meV_per_magnetic_atom": 1.6}, {"order": "spins opposed in all of the Rh–Rh pairs at 3.74 Å and none at 5.48 Å", "energy_meV_per_magnetic_atom": 2.6}]}, "ground_state": {"method": "r²SCAN", "program": "dft", "energy_above_hull_meV_per_atom": 15}, "notes_on_the_results": {"notes": ["By their coarse meshes of k-points, the list's energies can be several meV off.", "Another structure of this formula, one built by analogy with a form of AgCoF₅, in space group C2/c too but with its atoms arranged differently, lies 8 meV per atom below the crystal.", "The magnetic order is undecided, since the lowest states are too close to rank with confidence. One of them has opposed spins and no net moment, and the values are for another. The pairs that F bridges at over 140° are Rh–F–Rh at 3.74 Å (141°).", "This is the lowest state found from eight collinear starts. The list's distances and energies, per Rh, are from rougher runs with fewer k-points, on the structure relaxed from parallel spins. With the full k-points, and relaxed only where that promised a gain, the best other state lies within 0.1 meV per Rh of it. The gap depends on the order: in r²SCAN and on the same k-points, another state, with opposed spins and no net moment, has a gap that is 0.17 eV wider. The list leaves out further states, from +3.3 up.", "Without a U, the gap in r²SCAN of a compound with moments on an open d shell can be several times too narrow.", "The ground state leaves out spin–orbit coupling, which is strong on Rh, and can change or remove the moments, and with them the order and any gap."]}}